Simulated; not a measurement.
{"formula": "La3Rh2B2N3", "space_group": "I4/mmm", "property": "Bader charges", "method": {"name": "r²SCAN, with Bader's analysis of the density", "program": "our DFT code", "known_error": "In our tests on over 100 crystals, our DFT code's and VASP's mean charges of an element differed by 0.01 e in the median, and by about 0.3 e at most, in perchlorates, where our DFT code's match a calculation with all the electrons."}, "notes": ["Sites are numbered by element in the order of the structure's list, and are given only where an element's atoms differ by 0.05 e or more.", "A Bader charge is not an oxidation state: in a salt it's usually smaller, and in an alloy it also counts how the atoms share the space.", "Our own script averages the atoms' charges, and gives any maximum of the density on a bond between two like atoms of a non-metal or metalloid to those atoms.", "Electrons between the atoms, as in an electride, count as an atom's unless the density has a maximum there."], "values": {"mean_charges_e": {"La": 1.76, "Rh": -0.51, "B": 0.79, "N": -1.95}, "charges_of_unlike_sites_e": {"N1": -1.82, "N2": -2.02}, "mean_basin_volumes_Å3": {"La": 19.7, "Rh": 16.1, "B": 5.5, "N": 15.9}}, "structure": {"cell": {"a": 3.847, "c": 20.245}, "sites": [["La", "2a", 0, 0, 0], ["La", "4e", 0, 0, 0.373], ["Rh", "4d", 0, 0.5, 0.25], ["B", "4e", 0, 0, 0.1962], ["N", "2b", 0, 0, 0.5], ["N", "4e", 0, 0, 0.124]], "relaxed_in": "r²SCAN", "starting_structure": "a calculated one from the Open Quantum Materials Database"}, "ground_state": {"method": "r²SCAN", "program": "our DFT code", "energy_above_hull_meV_per_atom": 0, "magnetic_order": "none"}, "run_times": {"this_property": ["Our DFT code, r²SCAN single point with Bader charges (10 atoms, 675 k-points): 29 s on 4 vCPUs (AMD EPYC)."]}}